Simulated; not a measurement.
{"property": "cleavage", "host": "RuO2", "host_structure": "rutile-type", "plane": "(0 0 1)", "series": ["The cleavage of rutile-type RuO2", "The cleavage of rutile-type crystals on (0 0 1)"], "definition": "The work of separation is the energy to part the crystal at a cut, per unit area, and so is the sum of the two new faces' energies. The rigid one moves the two sides apart with no atom relaxed, and the traction is its slope with the opening. The cut is the one with the lowest relaxed work that was found in the plane's own cell, and the lowest work also counts any wider cell that was searched. Griffith's toughness is the stress intensity at which a sharp mode-I crack on this plane releases the lowest work, by anisotropic elasticity in plane strain. It is given as a range over the directions of the crack's front. It leaves out lattice trapping and plastic flow, so a ductile metal's real toughness is far higher. The z axis is the plane's normal, so a slab's upper face is (0 0 1).", "method": "r²SCAN in VASP 6.6.1 (a patched build), on 30 atoms that are 15.5 Å thick, in a cell of 4.48 × 4.48 Å, with about 12.5 Å of vacuum once they're apart. The learned potential PET-MAD ranked 7 cuts of the plane's own cell, and searched the lowest for other forms, in 132 relaxations from shakes and bursts of heat. It searched 2 doubled cells likewise, for reconstructions and stepped cuts, in 754 more. r²SCAN then relaxed the starts that are listed, and every value and structure here is DFT's. No atom was added or removed, and a reconstruction of a longer period would be missed. Forms in which N or O pairs as in a molecule were left out, where there was any other. Proposed forms in which a layer peels off were left out, since in a metastable crystal they begin another phase. So were clean faces on which the search's heat or hard shakes had put an atom on another element's site, or sunk one metal below another, which takes diffusion. The slab's middle, with 6 of its atoms, was held as in the crystal. The rest was relaxed on 25 k-points, and the energy is on 72 k-points, with Methfessel–Paxton smearing of 0.2 eV and, where its faces differ, a dipole correction. A relaxation had that only if the slab has a gap and its two vacuum levels differ by over 1 eV. The closed cell has the same points in the plane, and its cut was opened by lengthening its third vector, with fewer points along that as it opens, which can move the curve's tail by up to 3% of the work. All values are from plane waves to 600 eV and the PAW datasets Ru_sv_GW and O_GW_new. Stresses were corrected for the basis's Pulay stress. The clean cells were run without spin. PBEsol, RPBE and r²SCAN+rVV10 repeated the key energies, and the traction at r²SCAN's peak, as single points on its structures, strained to their own lattices, but for r²SCAN+rVV10, which is on r²SCAN's. The other functionals had the starting moments of r²SCAN's magnetic states, and tried no others. Bader's charges are from critic2. Neighbours are listed out to 2.36 Å, or to 1.22 times the nearest one's distance if that is more, and gaps are those on the k-mesh. There is no spin–orbit coupling, zero-point motion or temperature.", "known_errors": "The main method missed its check against published measurements, most of them taken from abstracts or at second hand: Griffith's toughness was off by 64% (1.3 MPa√m) at the median of 12 measured planes of metallic crystals, and too low in 9, as plastic flow adds to the real one, and the order was right in 60% of the pairs whose measurements differ by over 30%. The plane of lowest toughness was one that is seen to cleave most readily in 36 of 47 crystals. In a sample of planes, a finer k-mesh or a thicker slab moved the work by under 1%, but by 3% where a face reconstructs deeply. Single points in a second code, our DFT code, on the same structures gave most works within 2%, and all within about 4%. With dispersion a slab still attracts its images: twice the vacuum raised such functionals' works by up to 0.013 J/m², which is 3% of a layered crystal's. A harder search of the wider cells was then added wherever a wider form competes, except in metallic elements, but such a plane may have a still lower one. The traction is that of the cut of the lowest rigid work, and on the learned potential another cut's peak is over 10% lower in 4% of planes.", "doubts": ["Some of these results are doubtful; see the notes after them."], "rigid_work_of_separation_J_per_m2": {"r2SCAN": 5.23, "PBEsol": 5.14, "RPBE": 3.85, "r2SCAN+rVV10": 5.77}, "relaxed_work_of_separation_J_per_m2": {"r2SCAN": 3.98, "PBEsol": 3.92, "RPBE": 2.63, "r2SCAN+rVV10": 4.51}, "agreement_on_the_lowest_work": "The methods span 1.88 J/m², or 50% of their mean size.", "peak_traction_GPa": {"r2SCAN": 46.7, "PBEsol": 47.7, "RPBE": 37.6, "r2SCAN+rVV10": 48.5}, "agreement_on_the_traction": "The methods span 10.9 GPa, or 24% of their mean size.", "opening_at_the_peak_r2SCAN_ang": 0.41, "Griffith_toughness_r2SCAN_MPa_sqrt_m": [1.26, 1.31], "stiffness_along_the_normal_r2SCAN_GPa": 582, "cut": {"bonds_broken_in_the_cell": "4 Ru–O of 1.98 Å", "outermost_atoms": "1 Ru + 2 O on both faces", "gap_between_its_atomic_planes_ang": 1.55, "bonds_broken_per_nm2": 19.9, "rigid_work_per_broken_bond_r2SCAN_eV": 1.64}, "perfect_crystal_r2SCAN": {"space_group": "P4_2/mnm (136)", "conventional_cell_to_which_the_indices_refer": {"a_ang": 4.479, "c_ang": 3.108}, "atoms": [{"element": "Ru", "neighbours_ang": "2 O at 1.934, 4 O at 1.984", "bader_charge_e": 1.84}, {"element": "O", "neighbours_ang": "1 Ru at 1.934, 2 Ru at 1.984", "bader_charge_e": -0.92}]}, "rigid_opening_r2SCAN": {"columns": ["opening_ang", "energy_J_per_m2", "traction_GPa"], "rows": ["0 | 0.0 | 0.0", "0.15 | 0.266 | 31.6", "0.3 | 0.855 | 44.5", "0.41 | 1.361 | 46.7", "0.45 | 1.547 | 46.5", "0.6 | 2.221 | 42.9", "0.8 | 2.999 | 34.8", "1.05 | 3.734 | 24.4", "1.4 | 4.387 | 13.9", "1.9 | 4.857 | 6.12", "2.6 | 5.112 | 2.01", "3.6 | 5.211 | 0.47", "apart | 5.233 | –"]}, "starts_on_the_coarser_mesh_r2SCAN": [{"start": "the rigid cut", "work_J_per_m2": 3.98, "ended": "as the one given"}, {"start": "the rigid cut", "cut": {"bonds_broken_in_the_cell": "1 Ru–O of 1.93 Å, 4 Ru–O of 1.98 Å", "outermost_atoms": "1 O on the upper face and 1 Ru + 1 O on the lower", "shape": "it shares one atomic plane's atoms between the sides"}, "work_J_per_m2": 5.63}, {"start": "the potential's lowest", "cut": {"bonds_broken_in_the_cell": "1 Ru–O of 1.93 Å, 4 Ru–O of 1.98 Å", "outermost_atoms": "1 O on the upper face and 1 Ru + 1 O on the lower", "shape": "it shares one atomic plane's atoms between the sides"}, "work_J_per_m2": 5.09}, {"start": "a shake of the best", "work_J_per_m2": 3.98}, {"start": "the potential's lowest", "cells": 2, "cut": "another, which is stepped", "work_J_per_m2": 4.08}], "relaxed_slab_r2SCAN": {"work_function_eV": 4.42, "outermost_atoms_of_either_face": [{"element": "O", "depth_ang": 0.0, "moved_outwards_ang": -0.08, "moved_sideways_ang": 0.11, "neighbours_ang": "1 Ru at 1.826, 1 Ru at 1.912", "bader_charge_e": -0.87}, {"element": "Ru", "depth_ang": 0.07, "moved_outwards_ang": -0.15, "moved_sideways_ang": 0.0, "neighbours_ang": "2 O at 1.826, 2 O at 1.897", "bader_charge_e": 1.66}, {"element": "Ru", "depth_ang": 1.36, "moved_outwards_ang": 0.11, "moved_sideways_ang": 0.0, "neighbours_ang": "2 O at 1.912, 2 O at 1.937, 2 O at 2.056", "bader_charge_e": 1.85}, {"element": "O", "depth_ang": 1.51, "moved_outwards_ang": -0.04, "moved_sideways_ang": 0.0, "neighbours_ang": "1 Ru at 1.897, 1 Ru at 1.937, 1 Ru at 1.986", "bader_charge_e": -0.87}], "structure": {"cell_ang": [[4.479, 0.0, 0.0], [0.0, 4.479, 0.0], [0.0, 0.0, 26.5]], "atoms_ang": ["Ru 0.000 0.000 6.400", "O -1.290 -1.290 6.331", "O -3.189 -3.189 6.331", "Ru -2.240 -2.240 7.691", "O -0.874 -3.605 7.839", "O -3.605 -0.874 7.839", "Ru 0.000 0.000 9.394", "O -1.375 -1.375 9.344", "O -3.105 -3.105 9.344", "Ru -2.240 -2.240 10.895", "O -0.871 -3.608 10.916", "O -3.608 -0.871 10.916", "Ru 0.000 0.000 12.466", "O -1.368 -1.368 12.466", "O -3.112 -3.112 12.466", "Ru -2.240 -2.240 14.019", "O -0.872 -3.607 14.019", "O -3.607 -0.872 14.019", "Ru 0.000 0.000 15.590", "O -1.369 -1.369 15.569", "O -3.111 -3.111 15.569", "Ru -2.240 -2.240 17.091", "O -0.865 -3.614 17.141", "O -3.614 -0.865 17.141", "Ru 0.000 0.000 18.794", "O -1.366 -1.366 18.646", "O -3.114 -3.114 18.646", "Ru -2.240 -2.240 20.085", "O -0.950 -3.530 20.154", "O -3.530 -0.950 20.154"]}}, "notes_on_the_results": {"doubts": ["So no moments are included. "]}, "run_times": ["r²SCAN relaxation of the crystal, in VASP (6 atoms): 337 s on 32 vCPUs (AMD EPYC).", "a search of cuts and their faces on the learned potential PET-MAD (30 atoms): 572 s on 16 vCPUs (Intel Xeon).", "r²SCAN relaxation of a slab, in VASP, 6 runs (30 to 60 atoms): 795 to 7,593 s each on 32 vCPUs (AMD EPYC, Intel Xeon).", "r²SCAN relaxation of a slab, from a shake, in VASP (30 atoms): 3,381 s on 32 vCPUs (Intel Xeon).", "r²SCAN single point of a slab, in VASP, 4 runs (30 atoms): 215 to 757 s each on 32 vCPUs (AMD EPYC, Intel Xeon).", "r²SCAN single point of the closed cell, in VASP (30 atoms): 406 s on 32 vCPUs (AMD EPYC).", "r²SCAN single point of a partly opened cut, in VASP, 11 runs (30 atoms): 310 to 611 s each on 32 vCPUs (AMD EPYC, Intel Xeon).", "PBEsol relaxation of the crystal, in VASP (6 atoms): 79 s on 32 vCPUs (AMD EPYC).", "PBEsol single point of the closed cell, in VASP (30 atoms): 234 s on 32 vCPUs (AMD EPYC).", "PBEsol single point of a slab, in VASP, 2 runs (30 atoms): 370 to 371 s each on 32 vCPUs (AMD EPYC).", "PBEsol single point of a partly opened cut, in VASP (30 atoms): 319 s on 32 vCPUs (AMD EPYC).", "RPBE relaxation of the crystal, in VASP (6 atoms): 84 s on 32 vCPUs (AMD EPYC).", "RPBE single point of the closed cell, in VASP (30 atoms): 284 s on 32 vCPUs (AMD EPYC).", "RPBE single point of a slab, in VASP, 2 runs (30 atoms): 297 to 441 s each on 32 vCPUs (AMD EPYC, Intel Xeon).", "RPBE single point of a partly opened cut, in VASP (30 atoms): 273 s on 32 vCPUs (AMD EPYC).", "r²SCAN+rVV10 single point of the closed cell, in VASP (30 atoms): 304 s on 32 vCPUs (AMD EPYC).", "r²SCAN+rVV10 single point of a slab, in VASP, 2 runs (30 atoms): 510 to 537 s each on 32 vCPUs (Intel Xeon).", "r²SCAN+rVV10 single point of a partly opened cut, in VASP (30 atoms): 710 s on 32 vCPUs (AMD EPYC).", "a search of faces in a wider cell on the learned potential PET-MAD, 4 runs (60 atoms): 408 to 2,369 s each on 16 vCPUs (AMD EPYC, Intel Xeon).", "r²SCAN phonons and stiffness of the unstrained crystal, in VASP (24 atoms): 2,859 s on 32 vCPUs (AMD EPYC)."]}